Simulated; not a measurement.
{"material": "amorphous SiO₂/largely crystalline HfO₂ with an oxide layer of Be", "family": "dipole layers between amorphous silica and largely crystalline hafnia", "design": {"dopant": "Be", "codopant": null, "share": 50}, "added_cations_1e14_per_cm2": {"Be": 7.26}, "method": "Learned potentials made this structure. NEP89 quenched the two films, and PET-MAD relaxed them, and then, with every mass set to 25 u, melted the middle of the stack at 5000 K, held it at 3200 K for 4.5 ps, cooled it to 1400 K in 9 ps and then to 100 K, and relaxed it. r²SCAN at 500 eV (PAW, Γ point, dipole correction) then relaxed it for up to 12 steps, towards 0.12 eV/Å. Atoms tagged 0 stayed where the potentials put them, and those tagged 2 moved as one body. The undoped stacks' and crystalline oxides' values were calculated beforehand in the DFT code, with the same PAW files. A threshold shift is the vacuum step of a blank, which is the same stack with a layer of HfO₂, less this stack's.", "check_against_measurements": "This method missed its check: for six elements, differences between mean shifts were 0.32 V off, where 0.25 was allowed and predicting no change gives 0.44. That supports a large change's direction, and not its size. The other quantities are unchecked. No measured shift was compared for Be.", "limits": "There is no silicon channel, gate metal or fixed charge, and the layer was put at the interface by hand. The potentials have no explicit long-range electrostatics. PET-MAD's energies favour large dipoles more than r²SCAN's do, so it probably exaggerates differences between layers. The slab's free faces can set its gap. The melt's height is fixed by an assumed volume for each oxide, which the added thickness mostly repeats.", "note": "This is one small glass. Its step scatters from glass to glass by 0.6 to 1.2 V, depending on the layer, so only the mean of many is a prediction. A state's shares are as the DFT code divides it among the atoms, and another division would give other shares.", "zero_of_the_shifts": "The blank only adds HfO₂ to HfO₂, which should shift nothing, yet its vacuum step lies 0.26 ± 0.05 V from that of the stack with no layer, for an unknown cause. So the zero of these shifts is unsure by about that much, and those from the blank were mostly more negative than the measured ones.", "threshold_shift_of_all_cells_V": {"mean": 0.151, "standard_error": 0.078, "cells": 127, "mean_from_the_stack_with_no_layer": 0.411}, "r2SCAN": {"vacuum_step_hafnia_less_silica_eV": -0.213, "slab_gap_eV": 3.907, "highest_filled_state_shares": {"O": 0.95, "Si": 0.0, "Hf": 0.05, "Be": 0.0}, "lowest_empty_state_shares": {"O": 0.45, "Si": 0.03, "Hf": 0.5, "Be": 0.02}, "threshold_shift_V": -1.616, "largest_force_left_eV_per_angstrom": 0.103, "dopants": {"Be": {"effective_coordination_number": 3.1, "oxygen_bond_angstrom": 1.594, "share_of_its_oxygens_on_Si": 0.63, "share_of_its_oxygens_on_Hf": 0.42}}, "Si_O_Si_bridges": 42, "oxygens_on_one_Si": 12, "O_O_bonds": 0}, "structure_from_the_learned_potentials": {"cell_angstrom": [10.5, 10.5, 27.0], "elements": "O O Si O O Si O O O O Si Si O Si O O Si Si Si O Si O O O Si Si O O O O Si Si O O O O Si O O O O O Si O Si Si O Si O O O O Si O O O O O O O O Si O Si Si Si O O Si O O O O O Hf O O O O O O Hf Hf Hf Hf O Hf Hf O O O O O O O Hf O Hf O O O O O O Hf O Hf Hf O O Hf O Hf O O O O O Hf Hf Hf O O Hf O O O Hf O O O Hf Hf O O Hf O O O O Hf Hf O O O Be O Be Be O Be Be Be O O O Be O O Be", "tags": "1001110011011110011100101001010001101000000101000011000101100111111101012112212121111221111122222121122112221122212211111111222211122122121122221111111111111111", "positions_angstrom": [[3.306, 5.594, 13.097], [4.109, 6.675, 7.155], [1.584, 4.051, 7.678], [2.418, 7.892, 13.252], [7.399, 4.737, 10.892], [1.896, 2.884, 10.364], [2.352, 7.379, 5.401], [8.678, 5.124, 7.295], [5.328, 0.602, 9.799], [8.879, 3.339, 9.368], [1.629, 8.667, 6.122], [1.906, 6.35, 13.443], [1.746, 10.498, 12.437], [1.538, 9.062, 9.286], [0.045, 8.668, 13.034], [1.655, 8.47, 7.748], [7.398, 9.168, 8.211], [4.842, 5.439, 12.65], [9.28, 9.362, 10.426], [6.028, 2.184, 14.654], [3.836, 0.393, 5.98], [2.869, 3.189, 7.21], [5.281, 3.968, 13.285], [0.127, 3.354, 7.514], [6.517, 3.704, 14.401], [7.943, 5.652, 5.931], [7.91, 9.407, 5.111], [1.614, 8.314, 10.781], [6.96, 10.434, 7.291], [4.9, 5.44, 11.025], [5.672, 6.67, 7.574], [6.789, 10.482, 5.67], [5.194, 10.15, 5.43], [3.25, 2.117, 9.84], [3.361, 2.326, 14.162], [5.534, 3.272, 6.336], [1.529, 8.884, 12.34], [0.074, 8.82, 5.634], [6.182, 8.06, 8.27], [6.534, 6.389, 6.243], [7.602, 4.289, 5.058], [2.514, 9.981, 5.728], [3.943, 3.288, 5.98], [6.035, 6.283, 13.314], [9.007, 8.393, 5.837], [9.78, 7.341, 12.535], [3.984, 0.674, 7.585], [2.973, 6.073, 6.149], [8.116, 2.613, 6.961], [3.692, 1.853, 5.226], [10.491, 9.569, 9.367], [1.7, 4.118, 9.297], [9.042, 3.619, 7.809], [3.614, 4.779, 5.326], [7.008, 1.477, 5.026], [5.068, 1.654, 12.14], [8.846, 6.849, 5.284], [0.772, 1.724, 10.438], [7.523, 1.956, 11.187], [8.65, 8.45, 7.435], [5.913, 5.393, 8.542], [3.81, 0.76, 9.172], [9.517, 0.092, 11.508], [8.375, 3.416, 10.868], [5.82, 1.805, 10.781], [5.964, 4.738, 10.029], [0.492, 6.201, 12.518], [5.715, 3.156, 9.868], [7.038, 2.917, 5.795], [7.869, 9.61, 9.683], [1.665, 5.462, 6.9], [2.756, 10.085, 9.502], [0.437, 6.031, 21.968], [1.441, 5.741, 14.863], [4.958, 2.581, 16.498], [8.077, 7.773, 19.959], [5.357, 0.777, 20.154], [9.291, 6.089, 18.268], [8.122, 2.521, 21.914], [4.033, 9.542, 18.351], [0.432, 2.532, 21.973], [5.618, 9.294, 15.633], [2.87, 7.94, 17.874], [0.009, 5.79, 16.573], [5.117, 6.018, 16.63], [0.43, 9.534, 21.974], [6.83, 4.272, 21.541], [7.852, 7.748, 17.769], [6.69, 5.956, 17.937], [9.16, 7.835, 16.111], [4.377, 0.567, 16.263], [7.877, 4.238, 13.73], [8.078, 4.27, 19.956], [8.122, 9.518, 21.92], [5.357, 4.277, 20.151], [1.579, 7.783, 21.545], [0.107, 0.779, 20.157], [2.93, 0.713, 17.878], [2.827, 7.788, 19.958], [4.09, 2.368, 18.284], [9.128, 2.515, 18.32], [8.077, 0.769, 19.961], [5.357, 7.78, 20.153], [6.322, 4.366, 15.889], [2.893, 0.391, 14.515], [0.105, 7.782, 20.158], [4.242, 2.528, 20.44], [6.828, 7.773, 21.544], [7.475, 9.533, 14.619], [8.567, 6.963, 13.564], [1.577, 0.782, 21.548], [8.127, 6.017, 21.914], [9.493, 2.526, 20.443], [6.76, 2.34, 17.432], [5.681, 2.525, 21.968], [2.873, 9.534, 21.919], [4.424, 9.766, 14.12], [9.17, 0.377, 16.125], [7.94, 4.162, 17.753], [0.109, 9.343, 16.604], [1.969, 3.568, 15.39], [2.112, 1.731, 16.276], [4.176, 7.817, 16.228], [8.104, 0.764, 17.834], [2.828, 4.28, 19.955], [2.878, 6.032, 21.909], [2.875, 2.535, 21.917], [9.495, 6.026, 20.442], [1.405, 9.816, 15.214], [9.237, 9.448, 18.314], [3.968, 6.237, 18.245], [9.491, 9.529, 20.446], [6.826, 0.772, 21.546], [6.68, 7.447, 15.858], [5.684, 6.026, 21.965], [4.245, 6.029, 20.437], [8.968, 4.59, 16.182], [0.107, 4.277, 20.157], [1.103, 7.479, 17.049], [1.505, 9.787, 17.965], [1.582, 4.28, 21.543], [4.24, 9.529, 20.444], [5.68, 9.525, 21.972], [2.828, 0.786, 19.962], [1.88, 3.561, 11.819], [9.266, 3.014, 13.675], [3.867, 4.31, 16.072], [7.995, 8.014, 14.946], [0.598, 0.698, 11.48], [8.664, 1.481, 13.676], [4.725, 2.408, 13.394], [0.572, 3.568, 12.54], [8.524, 1.092, 12.211], [9.533, 3.372, 11.983], [0.331, 3.287, 14.055], [9.203, 7.854, 11.084], [8.414, 0.325, 14.736], [6.809, 9.613, 17.41], [1.113, 4.284, 16.99], [7.509, 5.828, 13.412]]}, "structure_after_r2SCAN": {"cell_angstrom": [10.5, 10.5, 27.0], "elements": "O O Si O O Si O O O O Si Si O Si O O Si Si Si O Si O O O Si Si O O O O Si Si O O O O Si O O O O O Si O Si Si O Si O O O O Si O O O O O O O O Si O Si Si Si O O Si O O O O O Hf O O O O O O Hf Hf Hf Hf O Hf Hf O O O O O O O Hf O Hf O O O O O O Hf O Hf Hf O O Hf O Hf O O O O O Hf Hf Hf O O Hf O O O Hf O O O Hf Hf O O Hf O O O O Hf Hf O O O Be O Be Be O Be Be Be O O O Be O O Be", "tags": "1001110011011110011100101001010001101000000101000011000101100111111101012112212121111221111122222121122112221122212211111111222211122122121122221111111111111111", "positions_angstrom": [[3.23, 5.677, 13.036], [4.109, 6.675, 7.155], [1.584, 4.051, 7.678], [2.362, 7.983, 13.226], [7.346, 4.785, 10.871], [1.867, 2.917, 10.345], [2.352, 7.379, 5.401], [8.678, 5.124, 7.295], [5.299, 0.629, 9.804], [8.839, 3.37, 9.359], [1.629, 8.667, 6.122], [1.839, 6.444, 13.382], [1.673, 10.577, 12.353], [1.516, 9.09, 9.27], [-0.014, 8.737, 12.984], [1.655, 8.47, 7.748], [7.398, 9.168, 8.211], [4.77, 5.533, 12.601], [9.26, 9.423, 10.387], [5.992, 2.282, 14.579], [3.836, 0.393, 5.98], [2.869, 3.189, 7.21], [5.226, 4.065, 13.216], [0.127, 3.354, 7.514], [6.458, 3.81, 14.338], [7.943, 5.652, 5.931], [7.91, 9.407, 5.111], [1.572, 8.354, 10.76], [6.96, 10.434, 7.291], [4.831, 5.507, 10.975], [5.672, 6.67, 7.574], [6.789, 10.482, 5.67], [5.194, 10.15, 5.43], [3.209, 2.132, 9.816], [3.338, 2.476, 14.163], [5.534, 3.272, 6.336], [1.475, 8.961, 12.305], [0.074, 8.82, 5.634], [6.182, 8.06, 8.27], [6.534, 6.389, 6.243], [7.602, 4.289, 5.058], [2.514, 9.981, 5.728], [3.943, 3.288, 5.98], [5.959, 6.392, 13.245], [9.007, 8.393, 5.837], [9.731, 7.408, 12.474], [3.984, 0.674, 7.585], [2.973, 6.073, 6.149], [8.116, 2.613, 6.961], [3.692, 1.853, 5.226], [10.479, 9.638, 9.336], [1.706, 4.162, 9.287], [9.042, 3.619, 7.809], [3.614, 4.779, 5.326], [7.008, 1.477, 5.026], [4.988, 1.724, 12.12], [8.846, 6.849, 5.284], [0.714, 1.791, 10.373], [7.466, 2.013, 11.166], [8.65, 8.45, 7.435], [5.913, 5.393, 8.542], [3.788, 0.776, 9.17], [9.469, 0.158, 11.463], [8.319, 3.469, 10.848], [5.763, 1.85, 10.775], [5.911, 4.771, 10.03], [0.446, 6.278, 12.434], [5.649, 3.196, 9.863], [7.038, 2.917, 5.795], [7.841, 9.659, 9.666], [1.665, 5.462, 6.9], [2.738, 10.102, 9.487], [0.289, 6.196, 21.856], [1.338, 5.868, 14.794], [4.816, 2.709, 16.39], [7.929, 7.937, 19.848], [5.209, 0.942, 20.043], [9.16, 6.267, 18.158], [7.974, 2.686, 21.802], [3.904, 9.697, 18.237], [0.284, 2.696, 21.862], [5.503, 9.433, 15.521], [2.748, 8.097, 17.769], [-0.123, 5.954, 16.493], [4.997, 6.174, 16.532], [0.282, 9.699, 21.863], [6.681, 4.437, 21.429], [7.728, 7.907, 17.669], [6.561, 6.12, 17.832], [9.048, 7.997, 16.002], [4.237, 0.69, 16.155], [7.808, 4.349, 13.656], [7.929, 4.435, 19.844], [7.973, 9.682, 21.808], [5.208, 4.442, 20.039], [1.431, 7.947, 21.434], [-0.041, 0.944, 20.046], [2.793, 0.856, 17.792], [2.679, 7.953, 19.847], [3.974, 2.505, 18.171], [8.989, 2.677, 18.201], [7.929, 0.934, 19.85], [5.208, 7.945, 20.041], [6.209, 4.502, 15.794], [2.815, 0.541, 14.446], [-0.044, 7.947, 20.047], [4.093, 2.692, 20.328], [6.68, 7.937, 21.432], [7.382, 9.676, 14.497], [8.502, 7.054, 13.48], [1.429, 0.947, 21.437], [7.978, 6.181, 21.802], [9.344, 2.691, 20.331], [6.625, 2.484, 17.32], [5.532, 2.69, 21.856], [2.725, 9.698, 21.807], [4.32, 9.902, 14.002], [9.056, 0.531, 16.037], [7.801, 4.308, 17.649], [-0.003, 9.496, 16.515], [1.853, 3.718, 15.38], [1.98, 1.888, 16.213], [4.071, 7.972, 16.123], [7.972, 0.926, 17.735], [2.68, 4.445, 19.843], [2.73, 6.197, 21.798], [2.727, 2.7, 21.805], [9.346, 6.191, 20.33], [1.312, 9.981, 15.132], [9.101, 9.602, 18.206], [3.842, 6.402, 18.133], [9.342, 9.694, 20.334], [6.678, 0.937, 21.434], [6.58, 7.598, 15.741], [5.536, 6.19, 21.853], [4.097, 6.194, 20.325], [8.842, 4.748, 16.086], [-0.042, 4.442, 20.045], [0.985, 7.64, 16.931], [1.37, 9.933, 17.886], [1.434, 4.444, 21.432], [4.092, 9.694, 20.332], [5.531, 9.69, 21.86], [2.679, 0.951, 19.85], [1.843, 3.584, 11.802], [9.212, 3.107, 13.615], [3.753, 4.465, 16.009], [7.882, 8.174, 14.87], [0.539, 0.761, 11.413], [8.617, 1.586, 13.604], [4.687, 2.507, 13.367], [0.521, 3.644, 12.5], [8.466, 1.147, 12.165], [9.492, 3.455, 11.938], [0.256, 3.396, 14.007], [9.18, 7.908, 11.011], [8.317, 0.454, 14.66], [6.679, 9.78, 17.282], [0.979, 4.458, 16.946], [7.435, 5.936, 13.363]]}, "run_times": ["melt and quench of 2 cells with the learned potential PET-MAD, 64 runs (160 atoms): 2,552 to 5,423 s each on 4 vCPUs (AMD EPYC, Intel Xeon).", "r²SCAN relaxation, 127 runs (160 atoms): 100 to 763 s each on 16 vCPUs (AMD EPYC, Intel Xeon).", "HSE06 single point, 4 runs (160 atoms): 381 to 795 s each on 16 vCPUs (AMD EPYC, Intel Xeon)."]}